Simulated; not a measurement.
{"property": "adsorption energy", "adsorbate": "SiMe3(NMe2)", "adsorbate_name": "(dimethylamino)trimethylsilane", "adsorbate_formula": "C5H15NSi", "surface": "bare Re(0001)", "series": ["Adsorption of SiMe3(NMe2) on the close-packed faces of bare metals, changing the metal"], "definition": "The energy of the slab with one adsorbate, less those of the relaxed clean slab and the free adsorbate, so that a negative one means binding. It has no zero-point, thermal or spin–orbit term.", "method": "Plane-wave PAW DFT, with a dipole correction and Gaussian smearing of 0.2 eV, extrapolated to none. r²SCAN+rVV10 relaxed the slabs at a cutoff of 570 eV with a shifted 2×2 mesh, and their energies are single points with a Γ-centred 3×3 mesh. rev-vdW-DF2 and vdW-DF2 each relaxed the lowest structure and its references again, with no search of its own (so a looser form may be lower in it) and with the slab scaled to its own lattice, at 510 eV (570 for vdW-DF2). The free adsorbate is in a box, at Γ with 0.01 eV of smearing, relaxed from a conformer that the learned potential OrbMol chose. The DFT code's cutoffs are the middle of a smooth edge, and its single points have its search for lower electronic states. The slab's runs have no spin.", "slab": "The slab was cut from the bulk crystal, with 4 atomic layers. The lowest 2 are held at the bulk's places. Its cell has 64 Re, and one adsorbate on one side, which is 0.95 per nm².", "search": "The learned potential PET-MAD with D3 and another learned potential proposed poses from 240 starts and 48 further moves. DFT took a few steps in 10 trials, and went on to relax 3. The search was for the whole molecule, and didn't look for its reactions, whose products may lie much lower. Starts were put in contact, so a barrier may lie between the gas and a structure here.", "known_errors": "Against 16 measured energies of NH₃ and small organic molecules on Cu, Ag, Au and Pt, r²SCAN+rVV10 failed our check. It missed them by 0.22 eV on average (31% of their mean), always binding too strongly, and changes between like cases by 0.22 eV (42%). The other methods' errors in the energies were 11% in rev-vdW-DF2, 34% in vdW-DF2 and 55% in RPBE (4 cases). None of those adsorbates had Si. Against the RPA on its own structures, on Cu, Ru, Mo and TiN, r²SCAN+rVV10 bound molecules more strongly by 0.42 eV on average (44%, in 38 cases), and atoms and radicals by 0.45 eV (12%, in 17). rev-vdW-DF2 did so by 21% and 13%. In 70 random cases, two searches that were at least as thorough as this one differed by over 0.05 eV in five (by up to 1.2 eV, or about 50%), and in a sixth only one of them found a minimum with the molecule whole. So a lower structure is missed in a few per cent or more. In 25 cases, 1.3 to 2 times the area moved the energy by 0.02 eV on average (1%), and 0.19 at most. On ten metallic faces two more held layers moved CO's and O's energies by 0.06 eV on average (2%), and by 0.13 at most.", "adsorption_energy_eV": {"r²SCAN+rVV10": -1.44, "rev-vdW-DF2": -1.15, "vdW-DF2": -0.69}, "agreement": "The 3 functionals agree on the sign. They span 0.75 eV, or 52% of r²SCAN+rVV10's value.", "log10_of_the_desorption_rate_per_s": {"about": "Only an estimate, which takes the binding energy for the barrier. Its prefactor of 1e16 per second is assumed, and could be off by two or three powers of ten. Each 0.1 eV of error in the energy is about another, and r²SCAN+rVV10 mostly binds too strongly, so the true rate is probably higher, and may lie outside the range. A reaction may come first.", "150 °C": {"r²SCAN+rVV10": -1, "range_over_the_functionals": [-1, 8]}, "300 °C": {"r²SCAN+rVV10": 3, "range_over_the_functionals": [3, 10]}}, "in_r²SCAN+rVV10": {"geometry": {"about": "A bond here is a distance within 0.4 Å of the sum of two covalent radii, or 0.3 Å with H.", "binding": "Its N is bonded to 1 Re of the surface.", "bonds_to_the_surface": {"adsorbate N (which had bonds to 2 C and 1 Si) to surface Re": {"ang": [2.42], "bond_index_ICOBI": [0.27]}}, "height_of_its_lowest_N_over_the_outermost_Re_ang": 2.52, "its_most_changed_bonds_free_and_adsorbed_ang": {"Si–N": [[1.735, 1.819]], "C–N": [[1.449, 1.48], [1.449, 1.48]], "Si–C": [[1.877, 1.859], [1.869, 1.879], [1.869, 1.859]]}, "angles_free_and_adsorbed_deg": {"at its bonded N": [[111.6, 120.0, 120.1], [106.2, 108.8, 108.8]]}, "largest_move_in_the_slab_but_for_H_ang": {"Re": 0.12}, "shortest_distance_to_its_periodic_images_ang": 5.4}, "parts_of_the_energy_eV": {"straining_the_slab": 0.12, "straining_the_adsorbate": 0.33, "between_its_periodic_images_without_the_slab": -0.01, "joining_the_two_in_those_shapes": -1.88}, "rVV10's_term_within_the_whole_eV": -0.81, "bader_charges_e": {"net_on_the_adsorbate's_atoms": -0.01, "at_its_closest_bonds_before_and_after": {"adsorbate N (which had bonds to 2 C and 1 Si)": [-1.51, -1.42], "surface Re": [-0.08, 0.09]}}, "dipole_of_the_free_adsorbate_debye": 0.21, "work_function_clean_and_covered_eV": [5.11, 3.59], "d_band_centre_of_the_clean_site_from_the_fermi_level_eV": {"Re": -0.39}, "other_relaxed_structures": [{"binding": "1 of its H is bonded to 1 Re of the surface.", "closest_bonds": ["adsorbate H (which had bonds to 1 C) to surface Re, 2.12 Å"], "energy_from_the_same_zero_eV": -1.01}], "structure": {"about": "In Å, from the slab's nearest atom, with z along the outward normal.", "cell_ang": [[11.006, 0.0, 0.0], [-5.503, 9.532, 0.0], [0.0, 0.0, 28.0]], "adsorbate": ["Si -0.30 1.77 3.48", "C -0.69 1.99 5.30", "H -1.61 1.48 5.60", "H 0.12 1.53 5.87", "H -0.75 3.03 5.61", "C -0.20 -0.06 3.16", "H 0.37 -0.51 3.98", "H 0.38 -0.32 2.25", "H -1.16 -0.57 3.11", "C 1.34 2.60 3.18", "H 1.85 2.25 2.26", "H 2.01 2.32 3.99", "H 1.29 3.69 3.14", "C -2.92 1.93 2.91", "N -1.64 2.55 2.52", "C -1.73 3.97 2.91", "H -2.94 0.87 2.65", "H -3.75 2.43 2.37", "H -3.12 2.05 3.98", "H -0.82 4.52 2.65", "H -1.93 4.09 3.98", "H -2.58 4.44 2.38"], "nearest_atoms_of_the_slab": ["Re 0.00 0.00 0.00", "Re 1.39 2.41 0.00", "Re -1.39 2.41 0.12", "Re -4.15 2.40 -0.02", "Re -2.76 4.80 -0.02", "Re 0.01 4.80 -0.03", "Re -2.76 0.00 -0.03", "Re 1.38 -2.37 -0.01", "Re 4.13 2.40 -0.01", "Re 2.76 0.01 -0.01", "Re 2.76 4.79 -0.01", "Re -1.38 -2.37 -0.01", "Re -5.51 4.79 0.00", "Re -5.50 0.01 -0.01", "Re -1.37 7.17 -0.01"]}}, "as_the_other_functionals_relaxed_it": {"rev-vdW-DF2": {"lattice_longer_by_percent": 0.5, "bond_from_its_N_to_Re_ang": 2.45}, "vdW-DF2": {"lattice_longer_by_percent": 3.0, "binding": "No atom of it is within bonding distance of the surface, and it has no ordinary hydrogen bond.", "distance_from_its_H_to_Re_ang": 2.73}}, "orbital_levels_from_the_vacuum_eV": {"about": "An empty level within 1.2 eV of the vacuum is left out.", "r²SCAN+rVV10": {"free_adsorbate": {"highest_filled": -4.97}}}, "runs_below": "They are those on the slab with its adsorbate, and any that ran out of memory. The references' had like inputs, and are left out with their warnings. The first steps were stopped after six on purpose, which the DFT code can call a failure.", "run_times": ["relaxations with a learned potential, and not DFT (86 atoms): 19 s on one shared H100.", "search for poses with the learned potential PET-MAD-S 1.6.0 and D3 (86 atoms): 1,095 s on 16 vCPUs (AMD EPYC).", "r²SCAN+rVV10 first steps from several poses in the DFT code, 3 runs (86 atoms): 440 to 1,194 s each on 8 vCPUs (AMD EPYC, Intel Xeon).", "r²SCAN+rVV10 relaxation, 3 runs (86 atoms): 70 to 942 s each on 8 vCPUs (AMD EPYC, Intel Xeon).", "run in the DFT code that needed more memory: 825 s on 8 vCPUs (Intel Xeon).", "r²SCAN+rVV10 single point (86 atoms): 406 s on 16 vCPUs (AMD EPYC).", "r²SCAN+rVV10 single point (86 atoms): 648 s on 8 vCPUs (Intel Xeon).", "rev-vdW-DF2 relaxation (86 atoms): 563 s on 8 vCPUs (Intel Xeon).", "rev-vdW-DF2 single point (86 atoms): 222 s on 8 vCPUs (Intel Xeon).", "vdW-DF2 relaxation (86 atoms): 624 s on 8 vCPUs (Intel Xeon).", "vdW-DF2 single point (86 atoms): 224 s on 8 vCPUs (Intel Xeon)."]}